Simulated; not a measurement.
{"step": "Si(CH3)3(OC(CH3)(CHC(CH3)(O)))* → acac* + Si(CH3)3*", "abbreviations": {"acac": "acetylacetonate, C5H7O2"}, "face": "Pt(111)", "about": "Part of a network of reactions for the thermal atomic layer deposition of Pt on itself. The slab was cut from the crystal at rev-vdW-DF2's lattice (a = 3.954 Å), and is 6.8 Å thick, with its lowest 50% of atoms held. In rev-vdW-DF2's tests of this slab with Cl, CO and an adatom, a finer k-mesh than the energies' moved an energy of adsorption by up to 0.02 eV (1.5%), a wider cell (where the site was the same) by 0.03 eV (1.7%), and more held layers by 0.04 eV (2.7%), where the percentages are of those energies' mean size.", "method": "Plane-wave PAW DFT in our DFT code. rev-vdW-DF2 made the structures and vibrations, from starts that learned potentials proposed, and r²SCAN+rVV10, optB88-vdW and RPBE are single points on those structures. optB88-vdW is close kin to rev-vdW-DF2, so their agreement shows little, and RPBE has no dispersion, so it binds large fragments too weakly. A star marks what is adsorbed. Each fragment is alone in its cell on a clean face, where a film that grows is crowded and rough. Energies are electronic, with no zero-point energy unless they say so. The slab is Pt100, with its lowest 50 atoms held, in a cell of 1.69 nm² by 27.5 Å, with a dipole correction. Its k-mesh is 2×2 shifted for structures and 2×2 shifted for energies, which are extrapolated from a Gaussian smearing of 0.2 eV. Each energy had a search for lower electronic states. rev-vdW-DF2's also tested for a magnet, and the other methods have spin only where it found one. Wavenumbers are with the slab held still, so by the reduced mass the stretch of a bond to one of its atoms is too low, by up to about half where that atom is much the lighter. Reactants and products are each at their lowest found, and apart, from runs that aren't among those timed here. For a metal complex that any cycle doses, a whole silane, H2, O2, O3 and N2O, that is only among the forms in which it lands from the gas. Free molecules and solids were relaxed in rev-vdW-DF2 too, in cells and meshes of their own, and each method has one cutoff for them and the slab. Atoms count as bonded within 1.22 times the sum of their covalent radii plus 0.1 Å, and hollows of different stacking aren't told apart.", "search": "The learned potential PET-MAD began 18 scans and 40 guesses with the bonds half made, and refined the lowest, which it also tried at 24 other places. Another learned potential climbed from 32 copies of the lowest tops. DFT tried 2 of the lowest paths, and a lower one may exist. Moves between sites and conformers are taken to be faster than the step. One calculator jumped between all these structures, which is the likely cause of any warning on its trajectory's energy.", "known_errors": ["Against 15 barriers of small molecules on Ru, Rh, Ir and NiAl, derived from measurements (three are those of functionals that match molecular beams, one of them RPBE), the mean absolute error was 0.41 eV (46% of the mean size) in rev-vdW-DF2, 0.50 (55%) in r²SCAN+rVV10, 0.35 (39%) in optB88-vdW and 0.16 (18%) in RPBE. On average rev-vdW-DF2 put the 7 from the gas 0.56 eV (77%) too low, the 5 splittings on the surface 0.29 eV (31%) too low and the 3 recombinations 0.28 eV (22%) too high. In rev-vdW-DF2, 29 differences between them of over 0.2 eV (0.87 on average) were 58% off, and 86% had the right sign. So rev-vdW-DF2 missed our pass mark (0.2 eV and 25%, with differences under 50% off and 85% right in sign). RPBE met it. Trends between faces are barely tested. No measured case had a halogen, a precursor or a large ligand, or was on Mo or a silicide.", "A random 162 steps were searched again on PET-MAD alone, about three times as hard and from another seed. In rev-vdW-DF2 its top was over 0.1 eV lower (about 14% of a typical barrier) in 24, and that much higher in 11. Only 10 of the lower ones were converged saddles that lead to the products, and those were at most 0.5 eV lower.", "As a test of the program alone, VASP made r²SCAN+rVV10 single points on the same structures for 1099 steps of smaller fragments without spin. Its barriers differed from our DFT code's by a mean 0.004 eV (0.6% of their mean size), and by at most 0.03."], "outcome": "The top is a saddle that was converged on DFT's forces, with a negative curvature along its mode. DFT relaxations from its two sides gave the structures before and after it. Those could stop at 0.05 eV/Å, so either may be a shelf and no true minimum.", "top_above_the_reactants_eV": {"rev-vdW-DF2": 1.23, "r²SCAN+rVV10": 1.22, "optB88-vdW": 1.31, "RPBE": 1.71, "range": "0.49 eV, 36% of their mean size (0.09 eV without RPBE)"}, "top_above_the_free_molecule_eV": {"rev-vdW-DF2": -0.58, "r²SCAN+rVV10": -1.1, "optB88-vdW": -0.6, "RPBE": 2.14, "range": "3.24 eV, 293% of their mean size (0.52 eV without RPBE)", "signs": "differ, but only by RPBE's"}, "reaction_energy_eV": {"rev-vdW-DF2": 0.02, "r²SCAN+rVV10": -0.1, "optB88-vdW": 0.1, "RPBE": 0.16, "range": "0.26 eV, of values near zero (0.20 eV without RPBE)", "signs": "differ"}, "rates": {"about": "By transition-state theory, at kT/h over the highest in free energy of the top and the two sides, with no tunnelling, diffusion or count of equivalent paths. Where two fragments meet, a constant is per site, and is to be multiplied by both coverages. The adsorbate's atoms vibrate harmonically on a rigid slab, with imaginary modes and those under 50 cm⁻¹ raised to that, which understates the entropy of what is loosely bound.", "°C": [200, 300, 400], "forward": {"rev-vdW-DF2_zero_point_change_to_the_top_eV": -0.02, "rev-vdW-DF2_prefactor_over_the_top_at_300_°C_per_s": "3.5e+11", "log10_rate_constant_per_s": {"rev-vdW-DF2": [-1.3, 0.9, 2.5], "r²SCAN+rVV10": [-1.2, 1.0, 2.6], "optB88-vdW": [-2.2, 0.2, 1.9], "RPBE": [-6.4, -3.3, -1.1], "range": [5.2, 4.3, 3.7], "range_without_RPBE": [1.0, 0.8, 0.7]}}, "backward": {"rev-vdW-DF2_zero_point_change_to_the_top_eV": 0.0, "rev-vdW-DF2_prefactor_over_the_top_at_300_°C_per_s": "4.4e+11", "log10_rate_constant_per_s": {"rev-vdW-DF2": [-1.3, 0.9, 2.5], "r²SCAN+rVV10": [-2.4, 0.1, 1.8], "optB88-vdW": [-1.2, 1.0, 2.6], "RPBE": [-4.9, -2.0, 0.0], "range": [3.7, 3.0, 2.6], "range_without_RPBE": [1.2, 0.9, 0.8]}}, "from_the_gas": {"about": "Of an ideal gas that is trapped at every collision, and then either leaves or takes this step, on 15 sites a nm².", "collisions_per_site_and_s_at_10_Pa": [6200.0, 5600.0, 5200.0], "log10_chance_per_collision": {"rev-vdW-DF2": [-2.5, -3.6, -4.3], "r²SCAN+rVV10": [0.0, 0.0, -0.6], "optB88-vdW": [-2.3, -3.4, -4.1], "RPBE": [-31.5, -27.5, -24.7], "range": [31.5, 27.5, 24.1], "range_without_RPBE": [2.5, 3.6, 3.7]}}}, "in_rev-vdW-DF2": {"apart": {"Si(CH3)3(OC(CH3)(CHC(CH3)(O)))*": "O to 1 Pt; C to 1 Pt (×2)", "acac*": "O to 1 Pt (×2); C to 1 Pt (×2)", "Si(CH3)3*": "Si to 1 Pt"}, "along_the_path": {"before": {"eV_against_the_top_on_the_structures_mesh": -1.27, "parting_O14–Si15_Å": 1.7, "bonded": "O to 1 Pt; C to 1 Pt (×2)"}, "top": {"eV_against_the_top_on_the_structures_mesh": 0.0, "parting_O14–Si15_Å": 2.1, "bonded": "O to 1 Pt (×2); C to 1 Pt (×2); Si to 1 Pt"}, "after": {"eV_against_the_top_on_the_structures_mesh": -0.65, "parting_O14–Si15_Å": 3.83, "bonded": "O to 1 Pt (×2); C to 1 Pt (×2); Si to 2 Pt"}}, "at_the_top": {"bonds_to_the_slab_Å": {"O6–Pt(s)": [2.17], "C7–Pt(s)": [2.11], "C9–Pt(s)": [2.14], "O14–Pt(s)": [2.35], "Si15–Pt(s)": [2.61]}, "own_bonds_Å": {"C1–C5": 1.5, "C5–O6": 1.26, "C5–C7": 1.47, "C7–C9": 1.53, "C9–C10": 1.52, "C9–O14": 1.37, "O14–Si15": 2.1, "Si15–C16": 1.89, "Si15–C20": 1.93, "Si15–C24": 1.9}, "bader_charge_e": 0.08, "bader_charges_e": {"C1": 0.01, "C5": 0.83, "O6": -1.05, "C7": -0.07, "C9": 0.53, "C10": 0.02, "O14": -1.07, "Si15": 2.53, "C16": -0.7, "C20": -0.63, "C24": -0.65}, "work_function_eV": {"clean": 5.94, "with_it": 4.96}, "d_band_centre_of_the_bonded_atoms_when_clean_eV": -2.17, "largest_move_of_a_slab_atom_Å": 0.26, "wavenumbers_cm-1": "123i 45 51 56 95 114 129 142 144 159 179 208 212 218 230 241 250 263 280 305 319 354 390 408 479 492 531 571 590 613 634 644 654 677 742 757 792 813 817 891 910 955 966 987 1005 1104 1120 1174 1176 1227 1238 1302 1334 1341 1344 1362 1372 1384 1396 1403 1409 1414 1432 1437 1491 2744 2853 2914 2924 2935 2939 2946 2985 2993 3005 3013 3023 3027 3046 3056 3058", "structure_Å": "C1 0.00 0.00 3.62; H2 0.55 -0.11 4.57; H3 0.05 1.06 3.34; H4 -1.04 -0.31 3.76; C5 0.66 -0.83 2.56; O6 0.06 -1.86 2.15; C7 1.99 -0.42 2.08; H8 2.35 0.48 2.60; C9 3.10 -1.48 2.06; C10 2.88 -2.71 2.93; H11 2.80 -2.41 3.99; H12 3.70 -3.42 2.82; H13 1.94 -3.21 2.65; O14 4.30 -0.83 2.19; Si15 6.18 -1.58 2.75; C16 6.76 0.19 3.04; H17 5.96 0.94 2.99; H18 7.20 0.21 4.06; H19 7.57 0.51 2.36; C20 7.80 -2.61 2.88; H21 7.64 -3.70 2.77; H22 8.21 -2.41 3.89; H23 8.60 -2.30 2.16; C24 5.45 -2.17 4.41; H25 4.59 -1.58 4.75; H26 5.20 -3.24 4.44; H27 6.27 -2.01 5.13; Pt(s) 0.27 -2.32 0.04; Pt(s) 1.66 0.16 0.08; Pt(s) 3.09 -2.25 0.07; Pt(s) 4.57 0.14 0.07; Pt(s) 5.95 -2.28 0.25"}}, "notes": ["Si(CH3)3(OC(CH3)(CHC(CH3)(O)))* is taken as it lands from the gas, with no full bond from its Si to the slab. A form with one may be much lower, and may be the one in which it lands on another face.", "Whatever has over nine atoms other than H is in a wider cell than the rest. Each energy is taken against its own cell's clean slab.", "In RPBE the reactant lies above the free molecule at this structure, so that method's rates here mean little."], "run_times": ["a search for a fragment's poses with the learned potential PET-MAD (127 atoms): 2,553 s on 16 vCPUs (Intel Xeon).", "a search for a step's saddles with the learned potential PET-MAD (127 atoms): 3,321 s on 16 vCPUs (Intel Xeon).", "rev-vdW-DF2 search for a saddle and its ends in our DFT code, with the learned potential PET-MAD choosing the steps, 2 runs (127 atoms): 1,830 to 2,817 s each on 16 vCPUs (AMD EPYC).", "rev-vdW-DF2 relaxation of a slab in our DFT code (100 atoms): 124 s on 16 vCPUs (Intel Xeon).", "rev-vdW-DF2 single point on a slab in our DFT code, with a search for lower electronic states, 3 runs (100 to 127 atoms): 143 to 1,096 s each on 16 vCPUs (AMD EPYC, Intel Xeon).", "r²SCAN+rVV10 single point on a slab in our DFT code, with a search for lower electronic states, 2 runs (100 to 127 atoms): 306 to 1,513 s each on 16 vCPUs (AMD EPYC, Intel Xeon).", "optB88-vdW single point on a slab in our DFT code, with a search for lower electronic states, 2 runs (100 to 127 atoms): 60 to 105 s each on 16 vCPUs (AMD EPYC).", "RPBE single point on a slab in our DFT code, with a search for lower electronic states, 2 runs (100 to 127 atoms): 134 to 179 s each on 16 vCPUs (Intel Xeon).", "searches for saddles and their ends with a learned potential, and not DFT (127 atoms): 13 s on one shared H100.", "rev-vdW-DF2 force constants of an adsorbate by finite differences in our DFT code, 5 runs (127 atoms): 1,213 to 4,813 s each on 16 vCPUs (AMD EPYC, Intel Xeon)."]}